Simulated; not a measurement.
{"step": "Si2H6* → 2 SiH3*", "covered_by": "I*, 7 in the cell, or 6.3 a nm²", "face": "Mo(321)", "about": "Part of a network of reactions for the thermal atomic layer deposition of Mo on itself. The slab was cut from the crystal at rev-vdW-DF2's lattice (a = 3.149 Å), and is 8.2 Å thick, with its lowest 45% of atoms held. It has narrow (110) terraces, between close-packed steps. In rev-vdW-DF2's tests of this slab with Cl, CO and an adatom, a finer k-mesh than the energies' moved an energy of adsorption by up to 0.02 eV (0.9%), a wider cell (where the site was the same) by 0.010 eV (0.5%), and more held layers by 0.007 eV (0.4%), where the percentages are of those energies' mean size.", "method": "Plane-wave PAW DFT in our DFT code. rev-vdW-DF2 made the structures and vibrations, from starts that learned potentials proposed, and r²SCAN+rVV10, optB88-vdW and RPBE are single points on those structures. optB88-vdW is close kin to rev-vdW-DF2, so their agreement shows little. RPBE has no dispersion, so it binds large fragments too weakly, to the slab and to each other. A star marks what is adsorbed. Energies are electronic, with no zero-point energy unless they say so. PET-MAD ran with D3 dispersion. The slab is Mo66, with its lowest 30 atoms held, in a cell of 1.11 nm² by 27.5 Å, with a dipole correction. Its k-mesh is 2×2 shifted for structures and 3×3 for energies, which are extrapolated from a Gaussian smearing of 0.2 eV. Each energy had a search for lower electronic states. rev-vdW-DF2's also tested for a magnet, and the other methods have spin only where it found one. In a bond or a structure the slab's atoms are marked (s) and the layer's (l), and z is from the slab's highest atom under the layer alone. Atoms count as bonded within 1.22 times the sum of their covalent radii plus 0.1 Å, and hollows of different stacking aren't told apart. Wavenumbers are with the slab held still, so by the reduced mass the stretch of a bond to one of its atoms is too low, by up to about half where that atom is much the lighter. The layer is held still too, so the stretch of a heavy atom's bond to one of its light atoms can be several times too low. The layer's copies are spectators, and whatever the equation names is added to them. Every structure has that same count, which stay whole on the slab but are arranged anew, and its energy is taken against the layer alone, as its own search arranged it, which needn't be the lowest way. What is added can squeeze the spectators into the rest of a small cell, which can cost more than on a wide face at this coverage. Only a metal atom that is added, bare or in a complex, may bond to spectators, and not if one of its ligands is their like. Any other bond to one counts as another species, and so as another step. Whether such a layer would form, or last at a process's temperature, isn't tested here. Each reactant and product is at its lowest found, in a cell of its own with the whole layer. But Si2H6* was sought by landing the free molecule, so a lower form may lie behind a barrier. A path may pass through such a form, and the values still count from the given one.", "the_layer_alone_in_rev-vdW-DF2": {"copies_by_their_bonds": {"I to 3 Mo": 3, "I to 2 Mo": 3, "I to 5 Mo": 1}}, "search": "The learned potential PET-MAD began 36 scans and 80 guesses with the bonds half made, and refined the lowest. Another search began from a low pose of Si2H6* that DFT had relaxed.", "known_errors": ["Against 15 barriers of small molecules on Ru, Rh, Ir and NiAl, derived from measurements (three are those of functionals that match molecular beams, one of them RPBE), the mean absolute error was 0.41 eV (46% of the mean size) in rev-vdW-DF2, 0.50 (55%) in r²SCAN+rVV10, 0.35 (39%) in optB88-vdW and 0.16 (18%) in RPBE. On average rev-vdW-DF2 put the 7 from the gas 0.56 eV (77%) too low, the 5 splittings on the surface 0.29 eV (31%) too low and the 3 recombinations 0.28 eV (22%) too high. In rev-vdW-DF2, 29 differences between them of over 0.2 eV (0.87 on average) were 58% off, and 86% had the right sign. So rev-vdW-DF2 missed our pass mark (0.2 eV and 25%, with differences under 50% off and 85% right in sign). RPBE met it. Trends between faces are barely tested. No measured case had a halogen, a precursor or a large ligand, or was on Mo or a silicide.", "That check is of clean faces. Among spectators only two values were checked, water's binding among O on Ru and CO's barrier to burning among O on Rh (with 0.44 of a layer, against the measured 0.5), and the mean absolute error was 0.18 eV (20% of the mean size) in rev-vdW-DF2, 0.33 (37%) in r²SCAN+rVV10, 0.18 (21%) in optB88-vdW and 0.27 (30%) in RPBE. These are too few for a pass.", "A lower arrangement may exist. A fragment that is no step's reactant has seldom had such a start.", "Of 161 random states and tops on covered faces, a search twice as long from another seed found one lower by over 0.1 eV for 29 (18%), by 1.12 eV at most, and only a higher one for 25. It found one for 1 of the 2 that had none.", "In 14 random cases with no spin in the narrower cells, VASP's r²SCAN+rVV10 gave the saddles' heights over their two ends within 0.008 eV of this program's on average (1.0% of their mean size), and 0.04 eV at worst."], "outcome": "Its barrier is unknown, which doesn't show that the step is slow. At the top that was found, a spectator had reacted or been pushed off, or an atom of the slab had left its site. That may mean that the layer leaves it no room or reacts with it, or only that the search failed.", "reaction_energy_eV": {"clean": {"rev-vdW-DF2": -2.23, "r²SCAN+rVV10": -2.43, "optB88-vdW": -2.09, "RPBE": -2.03}}, "doubts": ["Some of these results are doubtful; see the notes after them."], "notes_on_the_results": {"doubts": ["In rev-vdW-DF2 2 of 7 starts of Si2H6* didn't stay as they were. The lowest of those became SiH3SiH* + 2 H*, 0.78 eV above the given state, which may be short-lived.", "On PET-MAD 17 of 56 starts of Si2H6* broke up, so it may split where it reaches the slab, as most of those starts put it in a ready hole in the layer. Its state is only the lowest that stayed whole.", "In rev-vdW-DF2 2 of 3 starts of Si2H6* on the clean face didn't stay as they were. The lowest of those became 2 SiH* + 4 H*, 3.87 eV below the given state, which may be short-lived.", "On PET-MAD 40 of 40 starts of Si2H6* on the clean face broke up, so it may split as it lands. Its state is only the lowest that stayed whole."]}, "run_times": ["a search for a fragment's layers with the learned potential PET-MAD (78 atoms): 1,413 s on 16 vCPUs (AMD EPYC).", "anneals by molecular dynamics, and relaxations with a learned potential, and not DFT (73 atoms): 92 s on one shared H100.", "relaxations with a learned potential, and not DFT (73 atoms): 1 s on one shared H100.", "rev-vdW-DF2 relaxation of a slab in our DFT code, 4 runs (73 atoms): 122 to 233 s each on 16 vCPUs (AMD EPYC).", "rev-vdW-DF2 single point on a slab in our DFT code, with a search for lower electronic states, 4 runs (73 to 81 atoms): 67 to 488 s each on 16 vCPUs (AMD EPYC, Intel Xeon).", "a search for a fragment's poses with the learned potential PET-MAD (74 atoms): 221 s on 16 vCPUs (AMD EPYC).", "a search for a fragment's poses among spectators with the learned potential PET-MAD (81 atoms): 477 s on 16 vCPUs (AMD EPYC).", "a search for a step's saddles with the learned potential PET-MAD, 2 runs (81 atoms): 1,637 to 2,749 s each on 16 vCPUs (Intel Xeon).", "rev-vdW-DF2 search for a saddle and its ends in our DFT code, with the learned potential PET-MAD choosing the steps, 2 runs (81 atoms): 7,139 to 7,151 s each on 16 vCPUs (AMD EPYC, Intel Xeon).", "r²SCAN+rVV10 single point on a slab in our DFT code, with a search for lower electronic states, 2 runs (73 to 81 atoms): 169 to 228 s each on 16 vCPUs (AMD EPYC).", "optB88-vdW single point on a slab in our DFT code, with a search for lower electronic states, 2 runs (73 to 81 atoms): 61 to 76 s each on 16 vCPUs (AMD EPYC).", "RPBE single point on a slab in our DFT code, with a search for lower electronic states, 2 runs (73 to 81 atoms): 55 to 146 s each on 16 vCPUs (Intel Xeon).", "rev-vdW-DF2 relaxation of a held top in our DFT code, with the learned potential PET-MAD choosing the steps (81 atoms): 130 s on 16 vCPUs (AMD EPYC).", "rev-vdW-DF2 force constants of an adsorbate by finite differences in our DFT code, 2 runs (81 atoms): 409 to 594 s each on 16 vCPUs (AMD EPYC, Intel Xeon)."]}